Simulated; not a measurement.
{"formula": "Sc4SnSiC2", "space_group": "P-6m2", "property": "relaxed structure and formation energy", "method": {"name": "r²SCAN", "program": "dft", "known_error": "On alloys and other crystals with few anions or none in our tests, it missed measured formation enthalpies by 0.05 eV per atom and volumes by 1.5% on average. Its competing phases and elements may have used any of our builds. Put on one zero, their energies agreed within 0.13 meV per atom in nine of ten, but about one magnetic run in fifty ended in another state."}, "notes": ["A learned potential took the relaxation's first steps, and DFT finished it. No distortion of lower symmetry was looked for, except any that an order of spins or orbitals brings, so the crystal may be unstable against one.", "The values with spin–orbit coupling rest on a further run, with no atom moved. All the others leave it out.", "The hull is built from a list of measured and predicted phases of these elements, in the same method. Most of those were relaxed by a learned potential and then loosely by DFT, which in a few left the potential's cell as it was.", "In our tests the cohesive energies of 22 transition metals missed by 0.4 eV per atom on average, and a compound carries its elements' errors in proportion.", "The states at the Fermi level are averaged over about 0.1 eV.", "A label such as Sc1 counts that element's sites, in the structure's order.", "Our list of phases has no other structure of this formula, so none was compared.", "r²SCAN puts grey tin, the reference for Sn, about 0.1 eV per atom too far below white tin, the metal (against the real difference in Mehl et al., arXiv:2010.07168). So a metal's formation energy can be about 0.1 eV too high for each Sn atom, as our fit to measured intermetallics also finds, with a wide scatter. That changes its energy above the hull only where elemental Sn is a competing phase."], "structure": {"cell": {"a": 3.342, "c": 14.327}, "sites": [["Sc", "2g", 0, 0, 0.3484], ["Sc", "2h", "1/3", "2/3", 0.1776], ["Sn", "1a", 0, 0, 0], ["Si", "1d", "1/3", "2/3", 0.5], ["C", "2i", "2/3", "1/3", 0.2598]], "relaxed_in": "r²SCAN", "before_relaxation": {"source": "a calculated one from the Open Quantum Materials Database", "space_group": "P-6m2", "cell": {"a": 3.342, "c": 14.362}, "sites": [["Sc", "2g", 0, 0, 0.3479], ["Sc", "2h", "1/3", "2/3", 0.177], ["Sn", "1a", 0, 0, 0], ["Si", "1d", "1/3", "2/3", 0.5], ["C", "2i", "2/3", "1/3", 0.2596]]}}, "values": {"formation_energy_eV_per_atom": -0.711, "energy_above_hull_meV_per_atom": 76, "cohesive_energy_eV_per_atom": 5.62, "band_gap_eV": 0.0, "states_at_fermi_level_per_eV_per_atom": 0.2, "unenhanced_sommerfeld_coefficient_mJ_per_K2_per_mol_of_atoms": 0.48, "density_g_per_cm3": 4.2, "volume_Å3_per_atom": 17.33, "magnetic_order": "none", "formation_energy_with_spin_orbit_eV_per_atom": -0.711, "band_gap_with_spin_orbit_eV": 0.0, "states_at_fermi_level_with_spin_orbit_per_eV_per_atom": 0.2, "dimensions_of_bonding": 3, "is_polar": false, "nearest_neighbours_Å": {"Sc–C": 2.26, "Sc–Si": 2.9, "Sc–Sn": 3.19}, "neighbours": {"Sc1": "3 C at 2.31 Å, 3 Si at 2.90 Å and 9 Sc (3 at 3.12 and 6 at 3.34 Å)", "Sc2": "3 C at 2.26 Å, 9 Sc (3 at 3.12 and 6 at 3.34 Å) and 3 Sn at 3.19 Å", "Sn": "6 Sc at 3.19 Å and 6 Sn at 3.34 Å [anticuboctahedron]", "Si": "6 Sc at 2.90 Å [distorted trigonal prism]", "C": "6 Sc (3 at 2.26 and 3 at 2.31 Å) [CSc₆ octahedron, angles 86 to 95°]"}, "shortest_distances_of_other_pairs_Å": {"Si–Si": 3.34}, "lowest_mixture_of_other_formulas": [{"formula": "Sc3SnC", "space_group": "Pm-3m", "share_of_atoms": 0.625, "formation_energy_eV_per_atom": -0.898, "structure_is_from": "the Materials Project"}, {"formula": "ScSi", "space_group": "Cmcm", "share_of_atoms": 0.143, "formation_energy_eV_per_atom": -0.87, "structure_is_from": "the Materials Project"}, {"formula": "Sc3C4", "space_group": "P4/mnc", "share_of_atoms": 0.125, "formation_energy_eV_per_atom": -0.554, "structure_is_from": "the Materials Project"}, {"formula": "SiC", "space_group": "P6_3mc", "share_of_atoms": 0.107, "formation_energy_eV_per_atom": -0.3, "structure_is_from": "the Materials Project"}], "energy_above_that_mixture_meV_per_atom": 76}, "notes_on_the_results": {"notes": ["Through its 3 C, each Sc shares edges with 3 Sc, and corners with 9 Sc (Sc–C–Sc 93 to 178°). That count leaves out Sn and Si.", "The formation energy is relative to hcp Sc (ferromagnetic in r²SCAN, unlike the real metal; the moments lower that metal by about 40 meV per Sc atom), grey Sn, diamond Si and graphite.", "No lower state came from starting with parallel or opposed spins."]}, "run_times": {"relaxation_and_ground_state": ["The learned potential PET-MAD, first guess at the structure, which DFT may not use (8 atoms): 13 s on 4 vCPUs (Intel Xeon).", "r²SCAN single point, 9 runs (8 atoms): from 11 s (324 k-points, light settings) to 20 s (363 k-points, spin-polarised, light settings) on 4 vCPUs, summing to 2.2 min.", "r²SCAN single point, 3 runs (16 atoms, spin-polarised, light settings): from 11 s (242 k-points) to 15 s (162 k-points) on 16 vCPUs (AMD EPYC), summing to 40 s.", "r²SCAN relaxation (8 atoms, 363 k-points, 6 steps): 18 s on 4 vCPUs (AMD EPYC).", "r²SCAN relaxation (8 atoms, 900 k-points, 4 steps): 12 s on 16 vCPUs (AMD EPYC).", "r²SCAN single point with band energies (8 atoms, 432 k-points, bands at 150 k-points): 13 s on 4 vCPUs (AMD EPYC).", "r²SCAN single point with density of states (8 atoms, 162 k-points, 1,296-point k-mesh for the density of states): 23 s on 4 vCPUs (Intel Xeon).", "r²SCAN+SOC single point with density of states (8 atoms, 162 k-points, 1,296-point k-mesh for the density of states): 12 s on 16 vCPUs (AMD EPYC).", "Together these used 30 vCPU-minutes."]}}